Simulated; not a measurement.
{"formula": "LaFeSi", "space_group": "P4/nmm", "property": "magnetic moments under pressure", "method": {"name": "r²SCAN, from cells of slightly less and more volume with the shape and atoms relaxed, at 0 K", "program": "dft", "known_error": "In our tests of r²SCAN on three strongly magnetic metals, the net moment's fall with pressure was within 12% of the measured one in two of them, but three times too small in YFe₂, and in 29 crystals whose d ln m/d ln V was 1 or more, another meta-GGA found no magnetic order in half, and typically differed by a factor of two in the rest."}, "notes": ["The remaining notes are on the crystal's structure and ground state.", "r²SCAN puts the magnetic metals Cr, Fe and Co too low in energy beside many of their compounds, so one that has been made can seem unstable, most of all where that element is among its competing phases.", "r²SCAN can give a metal moments that are too large, or that the real one lacks, and can choose the wrong order."], "caution": "The crystal's structure or ground state is in some doubt; see the notes after the results.", "values": {"log_moment_slope_with_log_volume": 0.69, "hydrostatic_bulk_modulus_GPa": 61.5}, "structure": {"origin_choice": 2, "cell": {"a": 4.194, "c": 7.048}, "sites": [["La", "2c", 0.25, 0.25, 0.3192], ["Fe", "2a", 0.75, 0.25, 0], ["Si", "2c", 0.25, 0.25, 0.8272]], "relaxed_in": "r²SCAN", "starting_structure": "a calculated one from the Materials Project"}, "ground_state": {"method": "r²SCAN", "program": "dft", "energy_above_hull_meV_per_atom": 62, "magnetic_order": "antiferromagnetic"}, "notes_on_the_results": {"notes": ["With 2% less and more volume (steps of 0.02 in ln V), and the shape and atoms relaxed, in the same magnetic order, the pressure changes by +1.30 and −1.16 GPa, which is a bulk modulus of 61.5 GPa. Each 1% of volume changes a by 0.23% and c by 0.54%.", "The integral of the spin density's size, which is 1.00 μB per atom, changes by −1.50% when squeezed and by +1.25% when stretched, so d ln m/d ln V is 0.69.", "The remaining notes are on the crystal's structure and ground state.", "In its magnetic order, a distortion strains the crystal by up to 0.8%, which is averaged out in the structure that is given."]}, "run_times": {"this_property": ["r²SCAN relaxation in a fixed cell, 8 runs (12 atoms, 360 k-points, spin-polarised): from 24 s (2 steps) to 78 s (4 steps) on 16 vCPUs, summing to 5.6 min."]}}